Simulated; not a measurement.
{"formula": "Mg3IrPd2", "space_group": "Cmmm", "property": "orbital make-up of the electronic states", "method": {"name": "r²SCAN, with Löwdin's projections of the states", "program": "our DFT code", "known_error": "In our tests on 61 crystals, our DFT code and VASP agreed within 0.05 eV on a centre and 1 point on a share nine times in ten, but another choice of orbitals often changes a share by 10 to 60% of itself, and typically moves a centre by 0.1 eV, or by 0.3 for an early metal's d and 0.7 for a metal's p."}, "notes": ["Our DFT code projects the states on free atoms' orbitals, made orthogonal by Löwdin's method, and our own script averages over energy, so counts and shares are approximate.", "A shell's centre is the mean energy of the middle 80% of its filled states, over all its element's atoms, and its marks are the means around their 10% and 90% points. Its count includes its share of the bonds, so a formally empty shell has one too.", "Energies are from the Fermi level, and states are counted down to −12 eV. A shell may have gaps between its marks, so its centre is a mean and needn't be a level. Weight in a distant band can pull a mark far out, and the centre too.", "Densities of states are of both spins, and are converged to about 5%, except beside narrow peaks and in dips. Those at the Fermi level are averaged over about 0.1 eV, so beside a steep edge they take in its tail.", "These states are calculated without spin–orbit coupling, which would split Ir 5d."], "caution": "Some of these results are doubtful; see the notes after them.", "structure": {"cell": {"a": 4.428, "b": 13.285, "c": 6.229}, "sites": [["Mg", "4k", 0, 0, 0.2435], ["Mg", "8n", 0, 0.3316, 0.2432], ["Ir", "4i", 0, 0.1659, 0], ["Pd", "2b", 0.5, 0, 0], ["Pd", "2c", 0.5, 0, 0.5], ["Pd", "4j", 0, 0.1649, 0.5]], "relaxed_in": "r²SCAN", "starting_structure": "a calculated one from the Alexandria database"}, "values": {"filled_shells": {"Ir 5d": {"electrons_per_atom": 8.7, "centre_eV": -2.11, "lower_mark_eV": -4.0, "upper_mark_eV": -1.0}, "Pd 4d": {"electrons_per_atom": 9.6, "centre_eV": -3.19, "lower_mark_eV": -4.4, "upper_mark_eV": -1.9}}, "states_at_the_fermi_level_per_eV_per_atom": 0.23, "mean_states_per_eV_per_atom_in_ranges_from_the_fermi_level": {"−1.5 to 0 eV": 0.62, "−0.3 to 0 eV": 0.23, "0 to 0.3 eV": 0.23, "0 to 1.5 eV": 0.29}, "shares_at_the_fermi_level_percent": {"Ir 5d": 20, "Pd 4d": 14, "the rest": 66}, "states_at_the_fermi_level_per_eV_per_atom_of_its_element": {"Ir 5d": 0.27, "Pd 4d": 0.095}}, "ground_state": {"method": "r²SCAN", "program": "our DFT code", "energy_above_hull_meV_per_atom": 2, "magnetic_order": "none"}, "notes_on_the_results": {"notes": ["Within 1.5 eV of the Fermi level the density of states, per eV and atom and averaged over about 0.1 eV, is highest (1.33) at −1.30 eV. Within 1.5 eV of the Fermi level it is lowest (0.23) at the Fermi level.", "The rest of the states lies in shells that aren't named, such as most elements' outer s, or in no orbital, as between the atoms. At the Fermi level it is so large that the named shells are a poor description. Most metals' empty p shells aren't projected on, so their neighbours' counts and shares take in part of that weight."]}, "run_times": {"this_property": ["Our DFT code, r²SCAN single point with density of states (12 atoms, 486 k-points, 2,816-point k-mesh for the density of states): 55 s on 16 vCPUs (AMD EPYC)."]}}